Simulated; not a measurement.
{"formula": "Mn3Pd12Bi", "space_group": "P4/mmm", "property": "magnetic ground state among collinear orders", "method": {"name": "r²SCAN", "program": "dft", "known_error": "On metals of V to Ni other than oxides and halides in our tests, it told rightly whether a magnet has a net moment or is an antiferromagnet in 82 of 96, made strong magnets' net moments 14% too large on average, and gave moments to 13 of 22 that have no magnetic order. Its competing phases and elements may have used any of our builds. Put on one zero, their energies agreed within 0.13 meV per atom in nine of ten, but about one magnetic run in fifty ended in another state."}, "notes": ["The moments are spins alone, and a site's is that within a sphere whose radius is about 0.4 of its atom's shortest bond.", "A label such as Mn1 counts that element's sites, in the structure's order.", "The values with spin–orbit coupling rest on a further run, with no atom moved and the spins started along c. All the others leave it out.", "Moments that are too large can reverse the polarisation's sign, as they do in iron.", "In our tests r²SCAN made most magnetic metals' net moments too large, a few by over half. A weak moment can be several times too large, and even a large one may not be real."], "caution": "Some of these results are doubtful; see the notes after them.", "values": {"magnetic_order": "ferromagnetic", "kind_of_order_is_decided_in_this_method": false, "net_moment_μB_per_formula_unit": 14.88, "magnetisation_T": 0.7, "site_moments_μB": {"Mn1": 4.17, "Mn2": 4.21, "Pd1": 0.3, "Pd2": 0.04, "Pd3": 0.19, "Pd4": 0.26, "Pd5": 0.12}, "spin_polarisation_at_fermi_level_percent": -41, "with_spin_orbit": {"sizes_of_spin_moments_μB": {"Mn": 4.19, "Pd": {"from": 0.03, "to": 0.28}}, "net_spin_moment_μB_per_formula_unit": 14.73}, "without_it_on_the_same_k_points": {"sizes_of_spin_moments_μB": {"Mn": 4.2, "Pd": {"from": 0.03, "to": 0.29}}, "net_spin_moment_μB_per_formula_unit": 14.8}, "list_of_orders": [{"order": "parallel spins", "energy_meV_per_magnetic_atom": 0}, {"order": "spins opposed in none of the Mn1–Mn2 pairs at 3.80 Å, none of the Mn1–Mn1 pairs at 3.96 Å and all of the Mn2–Mn2 pairs at 8.12 Å", "energy_meV_per_magnetic_atom": 2.5}, {"order": "spins opposed in none of the Mn1–Mn2 pairs at 3.80 Å, 1/4 of the Mn1–Mn1 pairs at 3.96 Å and none of the Mn2–Mn2 pairs at 8.12 Å", "energy_meV_per_magnetic_atom": 9.4}, {"order": "spins opposed in all of the Mn1–Mn2 pairs at 3.80 Å, half of the Mn1–Mn1 pairs at 3.96 Å and all of the Mn2–Mn2 pairs at 8.12 Å", "energy_meV_per_magnetic_atom": 37}]}, "structure": {"cell": {"a": 3.965, "c": 15.721}, "sites": [["Mn", "1a", 0, 0, 0], ["Mn", "2g", 0, 0, 0.2418], ["Pd", "1c", 0.5, 0.5, 0], ["Pd", "1d", 0.5, 0.5, 0.5], ["Pd", "2h", 0.5, 0.5, 0.2433], ["Pd", "4i", 0, 0.5, 0.121], ["Pd", "4i", 0, 0.5, 0.3649], ["Bi", "1b", 0, 0, 0.5]], "relaxed_in": "r²SCAN", "starting_structure": "a calculated one from the Alexandria database"}, "ground_state": {"method": "r²SCAN", "program": "dft", "energy_above_hull_meV_per_atom": 4}, "notes_on_the_results": {"notes": ["By their coarse meshes of k-points, the list's energies can be several meV off.", "The polarisation is averaged over about 0.1 eV, and is negative since it favours the minority spin.", "The magnetic order is undecided, since the lowest states are too close to rank with confidence. One of them has opposed spins and no net moment, and the values are for another.", "No state is clearly lower than this one, of those found from 15 collinear starts. The list's distances and energies, per Mn, are from rougher runs with fewer k-points, on the structure relaxed from parallel spins. With the full k-points, and relaxed only where that promised a gain, the best other state lies 0.2 meV per Mn lower. That is so slight that parallel spins are shown by convention. The list leaves out further states, from +14.7 up."]}}